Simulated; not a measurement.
{"formula": "ZrSi", "space_group": "Pnma", "property": "phonon-limited electrical resistivity", "method": {"name": "Harmonic phonons and their coupling to the electrons by linear response in r²SCAN, without spin–orbit coupling, and then the Boltzmann equation, whose result our own script scales to the converged plasma energy", "program": "dft", "known_error": "In our tests it gave 0.35 to 1.6 times the measured resistivities of 37 compounds, and typically 0.85 times."}, "notes": ["The mesh of phonons stands for a supercell 11 Å wide. The electrons' smearing of 0.4 eV, with which the phonons were calculated, can hide a weak charge-density wave. For the sums over the Fermi surface, the phonons and their coupling were interpolated onto a much denser mesh.", "The resistivity that is given without an axis is the inverse of the conductivity's mean over directions, the mean free path is a mean too, and the plasma energy a root mean square.", "In our tests on 20 superconductors, λ in r²SCAN was typically 1.5 times the value inferred from experiment."], "values": {"resistivity_300K_microohm_cm": 20, "resistivity_by_axis_300K_microohm_cm": {"a": 20, "b": 20, "c": 19}, "resistivity_rise_300K_percent_per_K": 0.4, "resistivity_77K_microohm_cm": 1.9, "resistivity_of_8nm_wire_along_best_of_three_axes_300K_microohm_cm": 54, "current_weighted_mean_free_path_300K_nm": 17, "drude_lifetime_300K_fs": 31, "electronic_thermal_conductivity_by_wiedemann_franz_300K_W_per_m_K": 37, "plasma_energy_eV": 2.8, "plasma_energy_by_axis_eV": {"a": 2.9, "b": 2.8, "c": 2.9}, "root_mean_square_fermi_speed_1e6_m_per_s": 0.5, "states_of_both_spins_at_fermi_level_per_eV_per_atom": 0.22, "electron_phonon_coupling_lambda": 0.15, "transport_electron_phonon_coupling": 0.15, "phonon_energy_below_which_half_of_the_transport_coupling_lies_meV": 23, "phonon_energy_below_which_half_of_the_resistivity_at_77K_lies_meV": 21}, "measured": ["Measured: resistivity 49.4 μΩ cm (B27)."], "structure": {"cell": {"a": 7.006, "b": 3.794, "c": 5.317}, "sites": [["Zr", "4c", 0.1755, 0.25, 0.125], ["Si", "4c", 0.0428, 0.25, 0.637]], "relaxed_in": "r²SCAN", "starting_structure": "a calculated one from the Materials Project"}, "ground_state": {"method": "r²SCAN", "program": "dft", "energy_above_hull_meV_per_atom": 0, "magnetic_order": "none"}, "notes_on_the_results": {"notes": ["In μΩ cm, the resistivity is 1207 times the transport coupling, λ_tr, over the square of the plasma energy in eV, times 0.90 for how fully 300 K excites the phonons, and times 0.98 for the rest: the current favours the states that scatter least, and the bands change within kT of the Fermi level. The rise with temperature and the value at 77 K are by Ziman's formula, which at 77 K lay 10 to 80% above the full Boltzmann equation in our tests.", "The wire is a square one along c, the best of three directions at right angles, whose walls scatter every electron diffusely. Wires in other directions may differ: in our two tests on cubic metals, they gave up to 7% more in NiAl, and about twice as much in ReO₃.", "The mean free path isn't scaled to the converged plasma energy, and its convergence with the mesh for the Fermi surface wasn't checked. With an eighth of the points on the mesh for the Fermi surface, the resistivity comes out 6% lower, and changes by up to 9% along single directions, and the wire's differs by 5%. That is usually mostly the coarser mesh's own error, and no error bar. The full mesh's density of states is within 3% of the converged one. The phonons' own mesh wasn't refined. At q = (0, 0.5, 0), q = (0, 0.5, 0.5), q = (0.5, 0, 0), q = (0.5, 0, 0.5), q = (0.5, 0.5, 0) and q = (0.5, 0.5, 0.5) in the reciprocal axes of the cell that is given, where a distortion would double the primitive cell, the phonons are merely interpolated, so an instability there could be missed."]}, "run_times": {"this_property": ["r²SCAN single point, 2 runs (8 atoms): 4 s (72 k-points) and 15 s (630 k-points) on 4 vCPUs (AMD EPYC).", "r²SCAN relaxation (8 atoms, 280 k-points, 3 steps): 8 s on 16 vCPUs (AMD EPYC).", "r²SCAN DFPT electron–phonon coupling with its ground state, Boltzmann resistivity and Eliashberg equations (8 atoms, 324 k-points, 12-point q-mesh, 6,144-point fine k- and q-mesh): 36 min on 60 vCPUs (Intel Xeon).", "Together these used 37 vCPU-hours."]}}